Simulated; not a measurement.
{"formula": "K2CrWN4", "space_group": "P1", "property": "refractive index and optical absorption", "method": {"name": "r²SCAN by independent particles, moved to HSE06's gap, without excitons, local fields, phonons or spin–orbit coupling", "program": "dft", "known_error": "We have no test on magnets, and in our tests on 54 other crystals with direct gaps over 1.2 eV, it missed the refractive index measured below the gap by 3% on average."}, "notes": ["HSE06 can open a false gap in a magnetic chalcogenide, pnictide or intermetallic compound of V, Cr, Fe, Co or Ni that is really a metal, or make a real gap far too wide: in one of our tests three times the measured one.", "The onsets share the error of HSE06's gap. In our tests on 44 magnetic insulators of 3d metals, HSE06 missed the measured gap, mostly an edge of absorption, by 0.7 eV on average, and was usually too wide.", "The remaining notes are on the crystal's structure and ground state.", "r²SCAN can choose the wrong magnetic order, or give one to a crystal that really has none."], "caution": "Some of these results are doubtful; see the notes after them.", "values": {"refractive_index_at_long_wavelengths": 2.71, "electronic_permittivity": 7.34, "refractive_index_at_589_nm": 3.53, "refractive_index_at_589_nm_by_polarisation": {"nearly perpendicular to the ac plane": 3.37, "at 56° from c": 3.5, "at 26° from a": 3.72}, "birefringence_at_long_wavelengths": 0.026, "birefringence_at_589_nm": 0.353, "abbe_number": null, "onset_of_direct_absorption_at_1_per_μm_eV": 1.89, "onset_above_band_gap_eV": 0.31, "onset_of_direct_absorption_at_10_per_μm_eV": 2.23, "direct_absorption_at_589_nm_per_μm": 6.1, "efficiency_of_an_ideal_solar_cell_0.5_μm_thick_by_direct_absorption_percent": 20.0}, "structure": {"cell": {"a": 5.712, "b": 5.716, "c": 5.74, "alpha": 119.31, "beta": 119.82, "gamma": 90.05}, "sites": [["K", "1a", 0, 0, 0], ["K", "1a", 0.2501, 0.757, 0.4997], ["Cr", "1a", 0.5013, 0.5023, 0.9996], ["W", "1a", 0.7518, 0.2548, 0.5005], ["N", "1a", 0.1316, 0.4621, 0.7332], ["N", "1a", 0.5231, 0.378, 0.245], ["N", "1a", 0.6458, 0.2988, 0.7742], ["N", "1a", 0.7079, 0.8739, 0.2484]], "relaxed_in": "r²SCAN", "starting_structure": "a calculated one from the Open Quantum Materials Database"}, "ground_state": {"method": "r²SCAN", "program": "dft", "energy_above_hull_meV_per_atom": 36, "magnetic_order": "antiferromagnetic"}, "notes_on_the_results": {"notes": ["Every transition is moved up by 1.12 eV, which makes the least direct gap 1.88 eV, as in HSE06. The band gap in HSE06 is 1.59 eV, and without phonons nothing is absorbed between the two.", "The transition across r²SCAN's least direct gap is weak: its Kane energy 2|p|²/m is 0.04 eV, as a mean over polarisations. The first transition at that point whose mean Kane energy is 1 eV or more lies 1.98 eV higher.", "The polarisations' onsets lie close together: their spread, from where one reaches 1 per μm to where all do, is 0.06 eV.", "Up to 9 eV, the mean ε₂, smoothed by 0.1 eV, has peaks of 12 at 2.6 eV, 8.8 at 3.9 eV and 5.1 at 8.0 eV.", "Light of 589 nm lies above the direct gap, so the index there is the real part of a complex one, which we haven't tested and which can change fast with the wavelength. The mean index rises by 0.4049 from 656 to 486 nm, for an Abbe number of 6.3, which doesn't count, since the crystal absorbs at or near those wavelengths.", "Sunlight (AM1.5G) offers 25.9 mA/cm² above the band gap of 1.59 eV, of which a film 500 nm thick on a mirror, with no reflection at its front, absorbs 17.0 by direct transitions. With only the radiative loss of a perfect absorber with that gap, a film's efficiency would be 20.0%. That is as uncertain as the absorption near the edge.", "The shift exceeds the gap that it corrects, so the strength of the absorption near the edge is uncertain. Where that absorption is strong, the index is uncertain too, even at long wavelengths. In a magnet one shift for all transitions is crude, and those within an ion's own shell, which colour many such crystals, are missing. If p, d or f levels of W form a band edge, spin–orbit coupling mixes them, which can brighten a weak or forbidden transition, though not one that parity forbids.", "The remaining notes are on the crystal's structure and ground state.", "The crystal's relaxation began in space group I-4 with 8 atoms in the primitive cell, and didn't keep that symmetry.", "Without a U, the gap in r²SCAN of a compound with moments on an open d shell can be several times too narrow."]}, "run_times": {"this_property": ["HSE06 single point with band energies (16 atoms, 32 k-points, bands at 7 k-points, spin-polarised): 1.8 min on 16 vCPUs (Intel Xeon).", "r²SCAN single point with independent-particle optics (16 atoms, 432 k-points, 216-point k-mesh for the optics, 141 bands, k·p interpolation between the k-points, spin-polarised): 2.7 min on 16 vCPUs (Intel Xeon).", "r²SCAN single point with independent-particle optics (16 atoms, 432 k-points, 1 k-point for the optics, 42 empty bands, spin-polarised): 6.1 min on 16 vCPUs (Intel Xeon).", "Together these used 2.8 vCPU-hours."]}}